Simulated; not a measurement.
{"material": "amorphous Si₄₇B₂₈Al₂₅ oxynitride with 47% N", "family": "silicate glasses and oxynitrides", "design": {"base": "Si", "second": "B", "second_percent": 28, "third": "Al", "third_percent": 25, "fourth": null, "fourth_percent": 0, "nitrogen": 47}, "nominal_atomic_percent": {"Al": 10.4, "B": 11.64, "N": 27.46, "O": 30.96, "Si": 19.54}, "method": "One cell of this glass, which learned potentials quenched from the melt and DFT then relaxed. One cell's values scatter about the glass's. Springs kept the hot anions from pairing. So fast a quench leaves more disorder than a real glass has, and the composition may really crystallise or unmix. VASP then calculated the cells in r²SCAN+rVV10 at one k-point, without spin. A cell counts as relaxed if no force is over 0.15 eV/Å. A learned potential proposes how the ions follow a strain or a field, and directions in which it slides are pinned. That can leave one cell's modulus a fifth too high. The moduli are Voigt's averages, an upper bound. Neighbours are counted within 1.32 times the cation's usual distance to its three nearest anions, and their means are over the cations. The mean bond length averages each kind of bond's median. The formation energy is from the elements' crystals and molecules, whose runs had their own cutoff and k-meshes, with no correction. The electrons' responses are plain r²SCAN's. The spectrum is of independent electrons on a finer mesh, with the empty bands raised by HSE06's shift. Tauc's line is fitted where α is 30,000 to 200,000 per cm, and no gap is given where it ends well below the cells' lowest transitions. The index is at 633 nm, from ε∞ in a finite field, with that spectrum's dispersion.", "check_against_measurements": {"summary": "Against measurements on dense films and bulk glasses of oxides and oxynitrides, this method's mean error, and its root-mean-square error in a change, were: density 1% low and 5% (45 cases); Young's modulus 18% low and 21% (29 cases); index 1% high and 3% (34 cases); dielectric constant κ 3% low and 37% (76 cases); Tauc gap 13% low and 23% (31 cases, and 1 with no value). Over amorphous materials of all sorts, they were 1% high and 2% for 50 bond lengths, and 1% high and 13% for 53 coordination numbers. No formation energy or thermal conductivity was compared.", "properties": {"density": {"bar": "met", "least_change_taken_as_resolved": "12%"}, "Young's modulus": {"bar": "missed, with an error in a change of 21% (23% among films), against a bar of 11% and 64% for predicting no change", "least_change_taken_as_resolved": "26%"}, "refractive index": {"bar": "missed, with an error in a change of 4.1% among films, against a bar of 3.5% and 19% for predicting no change", "least_change_taken_as_resolved": "7%"}, "dielectric constant κ": {"bar": "missed, with an error in a change of 37% (45% among films), against a bar of 15% and 90% for predicting no change", "least_change_taken_as_resolved": "45%"}, "Tauc gap": {"bar": "missed, with an error in a change of 23%, against a bar of 9% and 39% for predicting no change", "least_change_taken_as_resolved": "26%"}, "mean bond length": {"bar": "missed, with an error in a change of 2.7% among films, against a bar of 2% and 22% for predicting no change", "least_change_taken_as_resolved": "4%"}, "mean coordination number": {"bar": "missed, with an error in a change of 13% (15% among films), against a bar of 10% and 69% for predicting no change", "least_change_taken_as_resolved": "17%"}}}, "caution": "Some of these results are doubtful; see the notes after them.", "atoms_in_the_cell": {"Al": 11, "B": 11, "N": 28, "O": 31, "Si": 20}, "density_g_per_cm3": 2.545, "youngs_modulus_gpa": 136.14, "mean_coordination": 3.762, "mean_bond_length_angstrom": 1.678, "formation_energy_ev_per_atom": -1.941, "static_dielectric_constant": 5.997, "refractive_index": 1.737, "tauc_gap_ev": 4.674, "bulk_modulus_gpa": 94.121, "shear_modulus_gpa": 54.07, "electronic_dielectric_constant": 2.954, "hse06_gap_between_levels_at_gamma_ev": 4.893, "failures": [], "structure_from_the_learned_potential": {"cubic_cell_side_angstrom": 10.69, "positions_angstrom": {"Al": [[5.283, 1.224, 7.428], [2.837, 6.509, 7.916], [3.838, 9.541, 7.216], [7.363, 7.534, 0.361], [3.829, 10.597, 10.236], [10.659, 5.349, 7.129], [9.91, 8.294, 9.207], [4.636, 10.005, 4.628], [0.022, 6.953, 1.222], [7.55, 5.659, 6.38], [8.619, 1.535, 6.038]], "B": [[2.272, 3.713, 1.733], [9.481, 7.825, 6.439], [9.403, 2.227, 3.742], [7.381, 3.541, 4.312], [8.684, 9.14, 2.253], [1.006, 8.353, 6.993], [8.409, 10.144, 10.525], [5.372, 7.664, 6.703], [8.545, 9.621, 4.789], [0.066, 0.484, 5.236], [2.994, 1.251, 5.81]], "N": [[4.427, 7.516, 7.858], [10.296, 8.512, 7.402], [0.913, 2.393, 8.893], [9.647, 8.067, 2.33], [4.212, 0.517, 6.071], [7.036, 4.07, 5.583], [10.072, 5.239, 1.388], [2.105, 9.207, 6.565], [3.064, 9.114, 3.853], [7.563, 4.703, 7.964], [2.264, 2.266, 6.578], [7.569, 4.462, 3.176], [1.382, 3.211, 0.805], [3.061, 4.211, 2.58], [10.111, 1.586, 4.734], [8.299, 9.99, 3.357], [1.323, 6.882, 6.954], [1.873, 7.344, 1.725], [2.976, 4.749, 7.692], [5.154, 3.019, 7.689], [9.012, 8.265, 5.131], [9.828, 3.124, 2.681], [9.747, 2.665, 7.284], [8.587, 7.099, 9.672], [7.885, 2.124, 4.203], [2.915, 6.373, 4.324], [1.05, 4.685, 5.741], [5.133, 5.118, 9.473]], "O": [[5.802, 0.154, 3.729], [7.988, 9.256, 0.954], [0.329, 0.458, 6.625], [2.321, 0.751, 4.726], [0.803, 7.416, 4.285], [3.721, 4.006, 5.156], [3.441, 3.088, 9.789], [5.028, 8.809, 5.976], [7.203, 1.365, 1.819], [9.596, 5.843, 3.978], [6.243, 2.682, 10.389], [3.114, 9.056, 10.523], [4.502, 10.613, 8.531], [9.248, 6.396, 6.612], [5.585, 4.643, 1.362], [3.056, 6.707, 9.788], [0.377, 9.995, 4.542], [5.142, 0.399, 0.517], [8.258, 10.483, 5.769], [5.242, 5.654, 3.638], [2.409, 0.837, 10.491], [7.105, 1.75, 7.085], [7.657, 4.882, 10.572], [5.773, 7.668, 10.323], [10.054, 4.868, 8.818], [6.435, 6.952, 6.405], [7.055, 6.801, 1.922], [9.574, 2.955, 10.484], [9.528, 9.835, 9.896], [7.581, 0.446, 10.147], [0.631, 7.657, 10.276]], "Si": [[7.229, 0.725, 3.299], [2.534, 3.905, 6.271], [6.727, 3.408, 7.165], [4.153, 3.968, 8.629], [10.069, 3.105, 8.926], [3.79, 4.976, 3.852], [2.238, 7.798, 0.128], [10.404, 3.551, 1.109], [0.69, 1.918, 7.25], [6.383, 5.466, 2.515], [9.818, 7.449, 3.885], [6.145, 4.279, 10.603], [1.952, 9.844, 4.929], [8.39, 5.471, 9.235], [4.804, 6.797, 9.439], [1.561, 6.239, 5.31], [6.476, 1.227, 0.394], [9.207, 4.748, 2.81], [2.406, 7.659, 3.293], [2.058, 2.327, 10.14]]}}, "structure_relaxed_by_dft": {"cubic_cell_side_angstrom": 10.678, "positions_angstrom": {"Al": [[5.269, 1.219, 7.399], [2.844, 6.507, 7.907], [3.839, 9.539, 7.184], [7.361, 7.531, 0.374], [3.842, 10.579, 10.203], [10.667, 5.396, 7.161], [9.909, 8.301, 9.182], [4.627, 9.997, 4.607], [0.022, 6.939, 1.204], [7.549, 5.647, 6.369], [8.581, 1.513, 6.036]], "B": [[2.28, 3.684, 1.738], [9.44, 7.822, 6.424], [9.399, 2.222, 3.752], [7.362, 3.533, 4.313], [8.688, 9.131, 2.247], [1.006, 8.364, 6.975], [8.408, 10.139, 10.505], [5.383, 7.663, 6.688], [8.53, 9.603, 4.776], [0.061, 0.483, 5.242], [2.975, 1.262, 5.784]], "N": [[4.439, 7.507, 7.843], [10.273, 8.51, 7.367], [0.917, 2.449, 8.874], [9.658, 8.065, 2.32], [4.191, 0.521, 6.048], [7.019, 4.064, 5.581], [10.068, 5.223, 1.376], [2.11, 9.198, 6.54], [3.055, 9.107, 3.842], [7.556, 4.691, 7.96], [2.252, 2.254, 6.587], [7.563, 4.455, 3.175], [1.378, 3.167, 0.819], [3.101, 4.198, 2.553], [10.105, 1.587, 4.741], [8.303, 9.986, 3.347], [1.328, 6.893, 6.96], [1.873, 7.323, 1.722], [2.974, 4.749, 7.69], [5.134, 3.009, 7.699], [8.978, 8.24, 5.111], [9.824, 3.116, 2.689], [9.691, 2.572, 7.313], [8.578, 7.109, 9.654], [7.868, 2.114, 4.211], [2.895, 6.349, 4.316], [1.03, 4.68, 5.769], [5.134, 5.122, 9.468]], "O": [[5.793, 0.157, 3.705], [7.986, 9.249, 0.947], [0.352, 0.44, 6.626], [2.293, 0.767, 4.7], [0.798, 7.412, 4.3], [3.696, 3.982, 5.151], [3.44, 3.105, 9.813], [5.036, 8.807, 5.956], [7.222, 1.364, 1.808], [9.606, 5.824, 3.966], [6.264, 2.697, 10.38], [3.139, 9.041, 10.53], [4.532, 10.581, 8.509], [9.234, 6.381, 6.608], [5.583, 4.657, 1.373], [3.056, 6.708, 9.769], [0.355, 9.972, 4.541], [5.125, 0.431, 0.517], [8.24, 10.452, 5.772], [5.234, 5.65, 3.653], [2.399, 0.813, 10.383], [7.06, 1.736, 7.055], [7.653, 4.903, 10.577], [5.763, 7.667, 10.341], [10.026, 4.855, 8.809], [6.465, 6.965, 6.41], [7.051, 6.815, 1.945], [9.552, 2.926, 10.483], [9.545, 9.837, 9.902], [7.564, 0.44, 10.12], [0.644, 7.662, 10.249]], "Si": [[7.229, 0.721, 3.292], [2.517, 3.893, 6.282], [6.7, 3.404, 7.164], [4.143, 3.97, 8.636], [10.031, 3.089, 8.919], [3.781, 4.959, 3.854], [2.247, 7.789, 0.134], [10.394, 3.529, 1.115], [0.675, 1.901, 7.257], [6.381, 5.47, 2.532], [9.806, 7.435, 3.878], [6.14, 4.292, 10.601], [1.938, 9.846, 4.907], [8.372, 5.477, 9.226], [4.812, 6.798, 9.431], [1.554, 6.227, 5.315], [6.476, 1.239, 0.389], [9.199, 4.739, 2.797], [2.403, 7.646, 3.293], [2.052, 2.328, 10.119]]}}, "notes_on_the_results": {"known_limit": "Over the 6 cells of amorphous Si₄₇B₂₈Al₂₅ oxynitride with 47% N, 8 of the 71 B atoms have only two neighbours. The learned potential's fast quench often leaves such atoms, so boron's coordination here, and the properties that depend on it, needn't be a real glass's."}, "run_times": ["melt and quench on the learned potential PET-MAD-S 1.6 (with VASP's single points, to correct its pressure), 6 runs (101 atoms): 3,057 to 6,834 s each on 4 vCPUs (AMD EPYC, Intel Xeon).", "r²SCAN+rVV10 relaxation in VASP, 6 runs (101 atoms): 217 to 461 s each on 16 vCPUs (AMD EPYC, Intel Xeon).", "r²SCAN response to a field in VASP, 4 runs (101 atoms): 472 to 1,272 s each on 16 vCPUs (AMD EPYC, Intel Xeon).", "r²SCAN+rVV10 force constants in VASP, 4 runs (101 atoms): 513 to 750 s each on 16 vCPUs (AMD EPYC, Intel Xeon).", "r²SCAN+rVV10 elastic constants in VASP, 6 runs (101 atoms): 491 to 805 s each on 16 vCPUs (AMD EPYC, Intel Xeon).", "HSE06 levels in VASP, 4 runs (101 atoms): 95 to 109 s each on 16 vCPUs (AMD EPYC).", "r²SCAN optical spectrum in VASP, 4 runs (101 atoms): 329 to 607 s each on 16 vCPUs (AMD EPYC, Intel Xeon)."]}